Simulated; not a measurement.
{"formula": "CsPdSe", "space_group": "C2/m", "property": "Bader charges", "method": {"name": "r²SCAN+rVV10, with Bader's analysis of the density", "program": "our DFT code", "known_error": "In our tests on over 100 crystals, our DFT code's and VASP's mean charges of an element differed by 0.01 e in the median, and by about 0.3 e at most, in perchlorates, where our DFT code's match a calculation with all the electrons."}, "notes": ["A Bader charge is not an oxidation state: in a salt it's usually smaller, and in an alloy it also counts how the atoms share the space.", "Our own script averages the atoms' charges, and gives any maximum of the density on a bond between two like atoms of a non-metal or metalloid to those atoms.", "Electrons between the atoms, as in an electride, count as an atom's unless the density has a maximum there."], "structure": {"cell": {"a": 13.337, "b": 4.438, "c": 6.603, "beta": 106.77}, "sites": [["Cs", "4i", 0.1002, 0, 0.3025], ["Pd", "4i", 0.205, 0, 0.8916], ["Se", "4i", 0.3666, 0, 0.2168]], "relaxed_in": "r²SCAN+rVV10", "starting_structure": "a calculated one from the Alexandria database"}, "values": {"mean_charges_e": {"Cs": 0.76, "Pd": -0.08, "Se": -0.68}, "mean_basin_volumes_Å3": {"Cs": 37.9, "Pd": 22.4, "Se": 33.3}}, "ground_state": {"method": "r²SCAN+rVV10", "program": "our DFT code", "energy_above_hull_meV_per_atom": 56, "magnetic_order": "none"}, "notes_on_the_results": {"notes": ["The remaining notes are on the crystal's structure and ground state.", "The crystal's relaxation began in space group P-1 with 6 atoms in the primitive cell, and ended within 0.03 Å of the higher symmetry of space group C2/m."]}, "run_times": {"this_property": ["Our DFT code, r²SCAN+rVV10 single point with Bader charges (6 atoms, 539 k-points): 30 s on 16 vCPUs (Intel Xeon)."]}}